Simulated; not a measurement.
{"material": "amorphous SiO₂/largely crystalline HfO₂ with an oxide layer of 75% Sc and 25% Mg", "family": "dipole layers between amorphous silica and largely crystalline hafnia", "design": {"dopant": "Mg", "codopant": "Sc", "share": 75}, "added_cations_1e14_per_cm2": {"Mg": 1.81, "Sc": 5.44}, "method": "Learned potentials made this structure. NEP89 quenched the two films, and PET-MAD relaxed them, and then, with every mass set to 25 u, melted the middle of the stack at 5000 K, held it at 3200 K for 4.5 ps, cooled it to 1400 K in 9 ps and then to 100 K, and relaxed it. r²SCAN at 500 eV (PAW, Γ point, dipole correction) then relaxed it for up to 12 steps, towards 0.12 eV/Å. Atoms tagged 0 stayed where the potentials put them, and those tagged 2 moved as one body. The undoped stacks' and crystalline oxides' values were calculated beforehand in the DFT code, with the same PAW files. A threshold shift is the vacuum step of a blank, which is the same stack with a layer of HfO₂, less this stack's.", "check_against_measurements": "This method missed its check: for six elements, differences between mean shifts were 0.32 V off, where 0.25 was allowed and predicting no change gives 0.44. That supports a large change's direction, and not its size. The other quantities are unchecked. Measured with Sc alone, in other stacks: −0.05 V for a whole film of its oxide, with fixed charge taken out (Adachi et al., ECS Transactions 11(4), 157, 2007).", "limits": "There is no silicon channel, gate metal or fixed charge, and the layer was put at the interface by hand. The potentials have no explicit long-range electrostatics. PET-MAD's energies favour large dipoles more than r²SCAN's do, so it probably exaggerates differences between layers. The slab's free faces can set its gap. The melt's height is fixed by an assumed volume for each oxide, which the added thickness mostly repeats.", "note": "This is one small glass. Its step scatters from glass to glass by 0.6 to 1.2 V, depending on the layer, so only the mean of many is a prediction. A state's shares are as the DFT code divides it among the atoms, and another division would give other shares.", "zero_of_the_shifts": "The blank only adds HfO₂ to HfO₂, which should shift nothing, yet its vacuum step lies 0.26 ± 0.05 V from that of the stack with no layer, for an unknown cause. So the zero of these shifts is unsure by about that much, and those from the blank were mostly more negative than the measured ones. This layer's mean shift is negative from the blank and positive from the stack with no layer, so the calculation doesn't show which way it moves a threshold.", "threshold_shift_of_all_cells_V": {"mean": -0.183, "standard_error": 0.07, "cells": 128, "mean_from_the_stack_with_no_layer": 0.082}, "r2SCAN": {"vacuum_step_hafnia_less_silica_eV": -2.084, "slab_gap_eV": 4.17, "highest_filled_state_shares": {"Si": 0.03, "O": 0.95, "Hf": 0.01, "Sc": 0.01, "Mg": 0.0}, "lowest_empty_state_shares": {"Si": 0.0, "O": 0.39, "Hf": 0.61, "Sc": 0.0, "Mg": 0.0}, "threshold_shift_V": 0.576, "largest_force_left_eV_per_angstrom": 0.068, "dopants": {"Mg": {"effective_coordination_number": 4.46, "oxygen_bond_angstrom": 2.035, "share_of_its_oxygens_on_Si": 0.12, "share_of_its_oxygens_on_Hf": 0.75}, "Sc": {"effective_coordination_number": 4.48, "oxygen_bond_angstrom": 2.048, "share_of_its_oxygens_on_Si": 0.45, "share_of_its_oxygens_on_Hf": 0.5}}, "Si_O_Si_bridges": 40, "oxygens_on_one_Si": 16, "O_O_bonds": 0}, "structure_from_the_learned_potentials": {"cell_angstrom": [10.5, 10.5, 29.0], "elements": "Si O O O O O O Si O Si O O Si O Si Si O O O O O O O Si O Si Si Si O Si O O Si O Si O O O Si Si O O O O O O Si Si O O O O O O Si Si O O O O O Si Si O O O O Si O Si O Si O Hf Hf O Hf Hf Hf O O Hf Hf O O Hf Hf O Hf O O O O O O O Hf O Hf Hf O O O Hf O O O O O O Hf O O Hf O O O Hf O O O Hf O O O Hf O Hf O O O O O O O Hf Hf O Hf Hf O O O O O Sc O O Sc O Mg O Sc Sc O O Sc O O Sc Mg O O", "tags": "0001010101010001011001101010100111000001011010011110001100101100101111101222212122212212112121222111122122112211111112222221122111212121122121111111111111111111111", "positions_angstrom": [[4.192, 7.309, 6.551], [10.113, 2.678, 7.227], [5.676, 0.878, 5.429], [4.268, 4.772, 12.506], [7.445, 2.252, 6.934], [4.129, 7.373, 12.502], [2.158, 2.069, 6.705], [4.812, 8.375, 13.545], [2.629, 6.923, 6.323], [0.009, 3.56, 11.462], [1.363, 6.406, 8.651], [2.317, 6.102, 11.122], [7.486, 5.762, 8.885], [6.693, 7.176, 8.772], [5.198, 10.013, 6.248], [8.561, 0.21, 10.117], [8.448, 8.192, 6.684], [7.658, 5.3, 10.399], [8.833, 7.944, 12.656], [10.499, 6.681, 6.284], [5.989, 3.708, 5.561], [3.482, 2.82, 10.917], [0.178, 7.575, 10.759], [3.377, 1.341, 7.501], [0.712, 9.022, 12.977], [1.363, 6.176, 7.024], [1.966, 1.609, 15.7], [5.959, 2.256, 6.311], [5.586, 9.59, 12.757], [1.162, 3.162, 7.387], [6.44, 9.789, 7.269], [9.293, 5.489, 14.724], [0.971, 6.248, 10.236], [9.741, 10.083, 11.07], [8.837, 1.728, 7.532], [5.156, 6.067, 6.191], [8.263, 9.516, 9.087], [6.666, 4.734, 7.931], [5.213, 7.354, 9.389], [2.997, 5.699, 16.242], [4.788, 8.552, 5.645], [4.872, 0.815, 10.942], [4.764, 6.126, 10.295], [4.737, 2.256, 7.411], [7.276, 0.2, 11.122], [1.644, 3.34, 8.943], [6.424, 5.077, 6.337], [5.781, 10.015, 11.195], [1.038, 0.278, 16.301], [5.321, 2.282, 13.145], [1.405, 5.731, 15.874], [8.926, 6.031, 8.202], [8.643, 1.626, 9.139], [3.774, 10.405, 6.917], [4.938, 2.337, 11.521], [7.448, 4.153, 11.515], [4.245, 7.67, 8.148], [7.83, 5.786, 5.836], [5.378, 8.762, 10.262], [1.404, 4.589, 6.7], [3.631, 7.162, 16.612], [10.075, 8.642, 11.85], [8.938, 6.659, 6.691], [8.978, 0.225, 6.919], [0.589, 3.862, 12.922], [2.813, 1.052, 8.998], [0.113, 4.892, 10.521], [2.241, 2.274, 10.01], [0.869, 2.234, 10.934], [3.834, 6.026, 11.644], [7.098, 4.88, 12.965], [8.029, 9.513, 7.477], [0.907, 2.832, 16.002], [9.468, 1.513, 23.144], [4.22, 9.346, 22.043], [0.721, 7.908, 23.568], [5.969, 1.511, 23.145], [9.266, 5.676, 19.395], [9.468, 6.762, 23.143], [9.117, 1.969, 14.482], [2.47, 8.23, 21.751], [7.718, 9.349, 22.047], [2.47, 6.759, 23.14], [4.21, 1.49, 19.537], [0.716, 5.467, 23.51], [0.719, 4.096, 22.042], [0.797, 8.911, 17.961], [7.714, 5.469, 23.517], [2.248, 0.781, 19.555], [0.66, 8.293, 15.973], [7.72, 2.662, 23.571], [8.283, 7.598, 15.953], [5.969, 2.982, 21.755], [3.417, 1.982, 16.269], [7.72, 7.911, 23.571], [4.218, 7.908, 23.569], [7.718, 4.099, 22.045], [4.481, 6.737, 19.326], [10.036, 6.52, 16.275], [5.898, 0.241, 19.327], [9.189, 2.041, 17.496], [2.469, 2.979, 21.75], [4.217, 2.658, 23.569], [4.031, 8.34, 18.2], [7.714, 0.22, 23.519], [9.457, 0.26, 21.56], [2.039, 0.954, 14.22], [5.867, 4.162, 17.91], [0.722, 2.658, 23.568], [2.465, 0.255, 21.558], [2.627, 5.654, 19.462], [7.7, 9.598, 19.907], [2.047, 7.437, 18.765], [4.114, 2.854, 17.962], [2.636, 9.901, 18.066], [2.221, 2.487, 18.476], [0.326, 1.767, 19.617], [0.72, 9.346, 22.042], [9.468, 8.234, 21.755], [5.964, 0.259, 21.559], [0.716, 0.217, 23.512], [4.219, 4.097, 22.042], [2.466, 5.505, 21.558], [5.947, 9.115, 17.751], [7.482, 1.627, 19.368], [5.969, 6.76, 23.144], [5.963, 5.508, 21.557], [6.01, 5.416, 19.483], [0.717, 4.711, 19.717], [7.49, 6.707, 19.088], [4.22, 0.217, 23.515], [6.762, 3.033, 15.502], [5.97, 8.233, 21.756], [0.667, 9.734, 19.869], [9.457, 5.509, 21.558], [7.225, 2.751, 17.472], [9.206, 0.61, 19.459], [9.469, 2.984, 21.755], [2.469, 1.51, 23.142], [1.721, 9.491, 14.559], [4.219, 5.466, 23.514], [9.92, 7.33, 18.29], [7.797, 4.315, 19.898], [4.178, 4.262, 19.932], [2.996, 4.789, 17.662], [5.288, 4.163, 14.042], [8.862, 3.298, 11.619], [5.738, 1.49, 17.588], [0.401, 3.199, 18.096], [4.372, 9.439, 19.953], [8.02, 8.394, 18.303], [7.558, 0.112, 15.469], [9.436, 0.678, 16.037], [10.205, 3.677, 14.561], [9.393, 9.895, 17.807], [4.005, 4.895, 15.297], [7.155, 1.58, 14.227], [3.615, 8.986, 14.451], [6.026, 7.71, 14.415], [7.908, 6.768, 13.913], [6.736, 8.88, 15.856], [9.555, 4.818, 17.574], [6.241, 3.186, 10.978]]}, "structure_after_r2SCAN": {"cell_angstrom": [10.5, 10.5, 29.0], "elements": "Si O O O O O O Si O Si O O Si O Si Si O O O O O O O Si O Si Si Si O Si O O Si O Si O O O Si Si O O O O O O Si Si O O O O O O Si Si O O O O O Si Si O O O O Si O Si O Si O Hf Hf O Hf Hf Hf O O Hf Hf O O Hf Hf O Hf O O O O O O O Hf O Hf Hf O O O Hf O O O O O O Hf O O Hf O O O Hf O O O Hf O O O Hf O Hf O O O O O O O Hf Hf O Hf Hf O O O O O Sc O O Sc O Mg O Sc Sc O O Sc O O Sc Mg O O", "tags": "0001010101010001011001101010100111000001011010011110001100101100101111101222212122212212112121222111122122112211111112222221122111212121122121111111111111111111111", "positions_angstrom": [[4.192, 7.309, 6.551], [10.113, 2.678, 7.227], [5.676, 0.878, 5.429], [4.206, 4.857, 12.501], [7.445, 2.252, 6.934], [3.903, 7.485, 12.352], [2.158, 2.069, 6.705], [4.686, 8.386, 13.417], [2.629, 6.923, 6.323], [-0.065, 3.493, 11.365], [1.363, 6.406, 8.651], [2.196, 6.016, 11.107], [7.486, 5.762, 8.885], [6.693, 7.176, 8.772], [5.198, 10.013, 6.248], [8.554, 0.216, 10.111], [8.448, 8.192, 6.684], [7.639, 5.299, 10.397], [8.683, 7.947, 12.504], [10.499, 6.681, 6.284], [5.989, 3.708, 5.561], [3.408, 2.793, 10.921], [0.042, 7.505, 10.648], [3.377, 1.341, 7.501], [0.645, 8.831, 12.859], [1.363, 6.176, 7.024], [1.776, 1.485, 15.417], [5.959, 2.256, 6.311], [5.479, 9.647, 12.708], [1.162, 3.162, 7.387], [6.44, 9.789, 7.269], [9.15, 5.425, 14.466], [0.879, 6.188, 10.189], [9.738, 10.069, 11.039], [8.837, 1.728, 7.532], [5.156, 6.067, 6.191], [8.263, 9.516, 9.087], [6.666, 4.734, 7.931], [5.213, 7.354, 9.389], [2.773, 5.491, 16.018], [4.788, 8.552, 5.645], [4.88, 0.805, 10.768], [4.698, 6.138, 10.275], [4.737, 2.256, 7.411], [7.275, 0.209, 11.144], [1.644, 3.34, 8.943], [6.424, 5.077, 6.337], [5.773, 10.027, 11.146], [0.856, 0.155, 16.026], [5.246, 2.226, 13.004], [1.206, 5.551, 15.581], [8.926, 6.031, 8.202], [8.643, 1.626, 9.139], [3.774, 10.405, 6.917], [4.894, 2.303, 11.393], [7.382, 4.105, 11.446], [4.245, 7.67, 8.148], [7.83, 5.786, 5.836], [5.409, 8.749, 10.254], [1.404, 4.589, 6.7], [3.412, 6.956, 16.361], [9.98, 8.576, 11.742], [8.938, 6.659, 6.691], [8.978, 0.225, 6.919], [0.535, 3.781, 12.818], [2.813, 1.052, 8.998], [0.017, 4.824, 10.427], [2.19, 2.242, 9.99], [0.778, 2.154, 10.843], [3.722, 6.053, 11.592], [6.993, 4.799, 12.884], [8.029, 9.513, 7.477], [0.714, 2.688, 15.758], [9.244, 1.361, 22.872], [3.996, 9.194, 21.771], [0.497, 7.755, 23.295], [5.745, 1.359, 22.872], [9.052, 5.501, 19.12], [9.244, 6.61, 22.871], [8.962, 1.817, 14.255], [2.246, 8.078, 21.478], [7.494, 9.197, 21.774], [2.245, 6.607, 22.868], [4.02, 1.349, 19.256], [0.492, 5.315, 23.238], [0.495, 3.944, 21.769], [0.592, 8.737, 17.746], [7.49, 5.317, 23.244], [2.084, 0.602, 19.277], [0.503, 8.141, 15.773], [7.496, 2.509, 23.298], [8.106, 7.478, 15.77], [5.745, 2.83, 21.483], [3.237, 1.818, 15.985], [7.496, 7.758, 23.299], [3.994, 7.756, 23.297], [7.493, 3.947, 21.772], [4.268, 6.591, 19.045], [9.871, 6.384, 16.04], [5.695, 0.09, 19.049], [9.011, 1.889, 17.296], [2.245, 2.827, 21.477], [3.993, 2.506, 23.297], [3.824, 8.185, 17.91], [7.49, 0.068, 23.247], [9.233, 0.108, 21.287], [1.864, 0.81, 13.949], [5.638, 4.042, 17.639], [0.497, 2.506, 23.296], [2.24, 0.103, 21.286], [2.415, 5.512, 19.217], [7.496, 9.436, 19.634], [1.842, 7.281, 18.522], [3.914, 2.706, 17.659], [2.425, 9.728, 17.769], [2.031, 2.268, 18.171], [0.152, 1.599, 19.382], [0.495, 9.194, 21.77], [9.244, 8.082, 21.483], [5.74, 0.107, 21.287], [0.492, 0.065, 23.24], [3.995, 3.945, 21.77], [2.242, 5.353, 21.285], [5.728, 8.974, 17.498], [7.279, 1.46, 19.142], [5.745, 6.607, 22.871], [5.739, 5.356, 21.285], [5.787, 5.278, 19.21], [0.496, 4.536, 19.478], [7.283, 6.545, 18.824], [3.995, 0.064, 23.242], [6.671, 2.917, 15.319], [5.746, 8.08, 21.483], [0.46, 9.576, 19.624], [9.232, 5.357, 21.286], [7.056, 2.646, 17.302], [9.018, 0.462, 19.194], [9.244, 2.831, 21.483], [2.245, 1.358, 22.87], [1.627, 9.363, 14.413], [3.994, 5.314, 23.241], [9.723, 7.167, 18.086], [7.571, 4.136, 19.6], [3.964, 4.118, 19.67], [2.674, 4.604, 17.447], [5.208, 4.063, 13.958], [8.788, 3.243, 11.573], [5.57, 1.371, 17.336], [0.238, 3.036, 17.858], [4.121, 9.304, 19.675], [7.846, 8.222, 18.033], [7.407, -0.023, 15.277], [9.274, 0.541, 15.806], [9.997, 3.574, 14.357], [9.209, 9.741, 17.553], [3.841, 4.602, 15.23], [7.014, 1.427, 14.025], [3.572, 8.986, 14.43], [5.884, 7.603, 14.195], [7.764, 6.703, 13.71], [6.568, 8.771, 15.643], [9.365, 4.662, 17.302], [6.173, 3.18, 10.857]]}, "run_times": ["melt and quench of 2 cells with the learned potential PET-MAD, 64 runs (163 atoms): 2,967 to 6,470 s each on 4 vCPUs (AMD EPYC, Intel Xeon).", "r²SCAN relaxation, 128 runs (163 atoms): 99 to 826 s each on 16 vCPUs (AMD EPYC, Intel Xeon).", "HSE06 single point, 4 runs (163 atoms): 669 to 952 s each on 16 vCPUs (Intel Xeon)."]}